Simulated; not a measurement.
{"formula": "Sc4CoCu2Zn", "space_group": "R-3m", "property": "magnetic ground state among collinear orders", "method": {"name": "r²SCAN", "program": "dft", "known_error": "On metals of V to Ni other than oxides and halides in our tests, it told rightly whether a magnet has a net moment or is an antiferromagnet in 82 of 96, made strong magnets' net moments 14% too large on average, and gave moments to 13 of 22 that have no magnetic order. Its competing phases and elements may have used any of our builds. Put on one zero, their energies agreed within 0.13 meV per atom in nine of ten, but about one magnetic run in fifty ended in another state."}, "notes": ["The moments are spins alone, and a site's is that within a sphere whose radius is about 0.4 of its atom's shortest bond.", "A label such as Sc1 counts that element's sites, in the structure's order.", "Moments that are too large can reverse the polarisation's sign, as they do in iron.", "r²SCAN puts the magnetic metals Cr, Fe and Co too low in energy beside many of their compounds, so one that has been made can seem unstable, most of all where that element is among its competing phases.", "In our tests r²SCAN made most magnetic metals' net moments too large, a few by over half. A weak moment can be several times too large, and even a large one may not be real."], "caution": "Some of these results are doubtful; see the notes after them.", "structure": {"cell": {"a": 4.578, "c": 22.496}, "sites": [["Sc", "6c", 0, 0, 0.1204], ["Sc", "6c", 0, 0, 0.3711], ["Co", "3a", 0, 0, 0], ["Cu", "6c", 0, 0, 0.2492], ["Zn", "3b", 0, 0, 0.5]], "relaxed_in": "r²SCAN", "starting_structure": "a calculated one from the Alexandria database"}, "values": {"magnetic_order": "ferromagnetic", "kind_of_order_is_decided_in_this_method": true, "net_moment_μB_per_formula_unit": 0.4, "magnetisation_T": 0.034, "site_moments_μB": {"Sc1": -0.07, "Sc2": -0.15, "Co": 1.31, "Zn": 0.04}, "spin_polarisation_at_fermi_level_percent": -17, "list_of_orders": [{"order": "parallel spins", "energy_meV_per_magnetic_atom": 0}, {"order": "spins opposed in 2/3 of the Co–Co pairs at 4.58 Å and 2/3 at 7.95 Å", "energy_meV_per_magnetic_atom": 3.2}, {"order": "spins opposed in 1/3 of the Co–Co pairs at 4.58 Å and 1/6 at 7.95 Å", "energy_meV_per_magnetic_atom": 10.4}, {"order": "spins opposed in none of the Co–Co pairs at 4.58 Å and all at 7.95 Å", "energy_meV_per_magnetic_atom": 31}]}, "ground_state": {"method": "r²SCAN", "program": "dft", "energy_above_hull_meV_per_atom": 26}, "notes_on_the_results": {"notes": ["By their coarse meshes of k-points, the list's energies can be several meV off.", "The polarisation is averaged over about 0.1 eV, and is negative since it favours the minority spin.", "This is the lowest state found from six collinear starts. The list's distances and energies, per Co, are from rougher runs with fewer k-points, on the structure relaxed from parallel spins. With the full k-points, and relaxed only where that promised a gain, the best other state lies 4.7 meV per Co higher. The list leaves out further states, from +32 up."]}}